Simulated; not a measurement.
{"formula": "Ho6Ni2Ga", "space_group": "Immm", "property": "electric field gradients and quadrupole couplings", "method": {"name": "r²SCAN", "program": "our DFT code", "known_error": "In our tests on 74 crystals, 83 quadrupole couplings of various elements lay typically 10% from the measured ones, and within 25% four times in five, though small ones can be far off."}, "notes": ["The gradients are for atoms at rest. Vzz is the tensor's principal value of largest size. A coupling is the size of eQVzz/h, for the isotope's tabulated quadrupole moment Q (Stone, IAEA, INDC(NDS)-0833, 2021). A site's number counts its element's sites in the structure's order.", "In our tests on five metals of lanthanides with 4f in the core, each relaxed in both codes, our DFT code's and VASP's gradients at atoms other than the lanthanide and Pt differed by up to a quarter, and small ones and their asymmetries by more.", "Any hyperfine field from the 4f moments of Ho is left out.", "The remaining notes are on the crystal's structure and ground state.", "Ho is calculated as trivalent, with its 4f electrons held in the core, so their moment and levels are left out. Its PAW file is pslibrary's, regenerated with an added f projector that was set by agreement with VASP."], "caution": "Some of these results are doubtful; see the notes after them.", "structure": {"cell": {"a": 9.179, "b": 9.516, "c": 9.795}, "sites": [["Ho", "8l", 0, 0.3035, 0.2345], ["Ho", "8m", 0.1935, 0, 0.1726], ["Ho", "8n", 0.2851, 0.3206, 0], ["Ni", "4g", 0, 0.1504, 0], ["Ni", "4i", 0, 0, 0.3778], ["Ga", "2b", 0, 0.5, 0.5], ["Ga", "2d", 0.5, 0, 0.5]], "relaxed_in": "r²SCAN", "starting_structure": "a calculated one from the Materials Project"}, "values": {"sites": {"Ho1": {"Vzz_1e21_V_per_m2": null}, "Ho2": {"Vzz_1e21_V_per_m2": null}, "Ho3": {"Vzz_1e21_V_per_m2": null}, "Ni1": {"Vzz_1e21_V_per_m2": 6.61, "asymmetry": 0.67, "isotope": "61Ni", "quadrupole_coupling_size_MHz": 25.9, "highest_NQR_line_MHz": 13.9}, "Ni2": {"Vzz_1e21_V_per_m2": -5.61, "asymmetry": 0.78, "isotope": "61Ni", "quadrupole_coupling_size_MHz": 22.0, "highest_NQR_line_MHz": 12.0}, "Ga1": {"Vzz_1e21_V_per_m2": 2.05, "asymmetry": 0.87, "Vzz_axis": "along b", "isotope": "69Ga", "quadrupole_coupling_size_MHz": 8.46, "highest_NQR_line_MHz": 4.73}, "Ga2": {"Vzz_1e21_V_per_m2": 2.78, "asymmetry": 0.03, "Vzz_axis": "along b", "isotope": "69Ga", "quadrupole_coupling_size_MHz": 11.5, "highest_NQR_line_MHz": 5.75}}}, "ground_state": {"method": "r²SCAN", "program": "our DFT code", "energy_above_hull_meV_per_atom": 2, "magnetic_order_without_4f_moments": "none"}, "notes_on_the_results": {"notes": ["In 10²¹ V/m², Vzz comes out as +11.3 (asymmetry 0.75) at Ho1, +2.62 (asymmetry 0.90) at Ho2 and −18.5 (asymmetry 0.13) at Ho3. That isn't given as a value, since the 4f electrons are frozen as a round shell, which leaves out their own gradient.", "By Löwdin's projections, Ga1's p orbital along the axis of Vzz holds 0.92 electrons, and the two across it 0.92 each on average; Ga2's p orbital along the axis of Vzz holds 0.83 electrons, and the two across it 0.89 each on average. These counts move charge from anions to cations, so they compare only between sites with like neighbours, and to about 0.03 electron. In our tests an imbalance of under 0.2 electron followed the gradient poorly.", "The gradient at Ni1 and Ni2 is less sure than the known error says. In our repeats of gradients over 0.3 × 10²¹ V/m² that passed our other checks, our DFT code's and VASP's sizes differed by over a quarter at 17 of 48 sites of Ni and 12 of 44 of Ir, against 4% of all others.", "At Ni1 and Ni2, a coarser mesh of k-points may change the gradient by up to a quarter, or by 0.04 × 10²¹ V/m² where it is small.", "Where the asymmetry is near 1, Vzz's sign and axis say little."]}, "run_times": {"this_property": ["Our DFT code, r²SCAN single point with electric field gradients, 2 runs (18 atoms): 24 s (6×6×6 k-mesh) and 47 s (500 k-points) on 16 vCPUs (AMD EPYC).", "Our DFT code, r²SCAN single point (18 atoms, 6×6×6 k-mesh): 35 s on 16 vCPUs (AMD EPYC).", "Together these used 28 vCPU-minutes."]}}